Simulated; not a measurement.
{"formula": "Y4Rh7Ge6", "space_group": "Im-3m", "property": "phonon-limited electrical resistivity", "method": {"name": "An attempt at harmonic phonons and their coupling to the electrons by linear response in r²SCAN, without spin–orbit coupling, and then at the Boltzmann equation, whose result our own script scales to the converged plasma energy", "program": "dft"}, "notes": ["The DFT code relaxed the crystal again in r²SCAN, where its volume is the same. Linear response gave its harmonic phonons and their coupling to the electrons, on a mesh that stands for a supercell 14 Å wide. The electrons' smearing of 0.4 eV, with which the phonons were calculated, can hide a weak charge-density wave. For the sums over the Fermi surface, the phonons and their coupling were interpolated onto a much denser mesh."], "caution": "Some of these results are doubtful; see the notes after them.", "values": {"resistivity_300K_microohm_cm": null}, "structure": {"cell": {"a": 8.357}, "sites": [["Y", "8c", 0.25, 0.25, 0.25], ["Rh", "2a", 0, 0, 0], ["Rh", "12d", 0.25, 0, 0.5], ["Ge", "12e", 0.3233, 0, 0]], "relaxed_in": "r²SCAN", "starting_structure": "a calculated one from the Open Quantum Materials Database"}, "ground_state": {"method": "r²SCAN", "program": "dft", "energy_above_hull_meV_per_atom": 0, "magnetic_order": "none"}, "notes_on_the_results": {"notes": ["No value is given. Its Fermi surface has features that are too fine for the mesh. There were 3 runs, in which the phonons' mesh, the k-points and the Fermi surface's mesh stood for supercells of the following widths. At 14, 29 and 87 Å, the Fermi surface wasn't well resolved, and λ was 0.47. At 14, 29 and 116 Å, the same happened. At 14, 29 and 159 Å, the same happened. No larger mesh was tried, by our limits on a calculation's memory and time.", "The run's numbers follow all the same. They may be far off.", "By the Boltzmann equation, phonons give a perfect crystal 51.9 μΩ cm at 300 K.", "Carriers, in r²SCAN: a plasma energy of 2.87 eV, 0.57 states per eV per atom at the Fermi level, and a root mean square speed of 0.31 × 10⁶ m/s. The density of states is averaged over much less than 0.1 eV, and a mean over that range differs from it.", "Scattering: λ = 0.47, and λ_tr = 0.47 with each collision counted by how much it turns the current. Half of λ_tr comes from phonons under 17.4 meV. The lifetime, by Drude's formula, is 11.4 fs.", "In μΩ cm, the resistivity is 1207 λ_tr over the square of the plasma energy in eV, times 0.96 for how fully 300 K excites the phonons, and times 0.79 for the rest: the current favours the states that scatter least, and the bands change within kT of the Fermi level. With only the temperature and the phonons' excitation changed, as in Ziman's formula, it rises by 0.361% per K at 300 K, and falls to 8.11 μΩ cm at 77 K, where that formula errs high. Half of the resistivity at 77 K comes from phonons under 14.0 meV.", "The mean free path, weighted by the current, is 4.77 nm. A square wire 8 nm wide along an edge of the cubic cell would have 72.6 μΩ cm, if its walls scatter every electron diffusely. Wires in other directions may differ: in our two tests on cubic metals, they gave up to 7% more in NiAl, and about twice as much in ReO₃.", "By Drude's formula, the resistivity is scaled from the plasma energy on the Fermi surface's mesh to the converged one. The mean free path isn't scaled, and its change with the mesh isn't given. With an eighth of the points on the mesh for the Fermi surface, the resistivity comes out within 1%, and the wire's differs by under 1%. The density of states on the mesh for the Fermi surface is 11% above the converged one, so λ is probably about as much too high. The figure that is given for the states at the Fermi level is the converged one, and not the mesh's. These numbers are from the run at 14, 29 and 159 Å.", "The Fermi level lies on a narrow peak, where the density of states is 32% above its mean over about 0.2 eV either way. The smeared phonons don't feel that peak, and scattering would wash it out, so λ may be too high."], "on_the_method": {"known_error": "In our tests it gave 0.35 to 1.6 times the measured resistivities of 37 compounds, and typically 0.85 times. Those runs had passed the checks that this one failed."}}, "run_times": {"this_property": ["r²SCAN single point, 2 runs (17 atoms): 11 s (32 k-points) and 31 s (7×7×7 k-mesh) on 4 vCPUs (Intel Xeon).", "r²SCAN relaxation (17 atoms, 5×5×5 k-mesh, 2 steps): 6 s on 16 vCPUs (Intel Xeon).", "r²SCAN DFPT electron–phonon coupling with its ground state, Boltzmann resistivity and Eliashberg equations, 3 runs (17 atoms, 4×4×4 k-mesh, 2×2×2 q-mesh): from 15 min (16×16×16 fine k- and q-mesh) to 18 min (12×12×12 fine k- and q-mesh) on 60 vCPUs (Intel Xeon), summing to 49 min.", "Together these used 49 vCPU-hours."]}}